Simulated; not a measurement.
{"formula": "BiInO2", "space_group": "P6_3/mmc", "property": "electric field gradients and quadrupole couplings", "method": {"name": "r²SCAN", "program": "dft", "known_error": "In our tests on 74 crystals, 83 quadrupole couplings of various elements lay typically 10% from the measured ones, and within 25% four times in five, though small ones can be far off."}, "notes": ["The gradients are for atoms at rest. Vzz is the tensor's principal value of largest size. A coupling is the size of eQVzz/h, for the isotope's tabulated quadrupole moment Q (Stone, IAEA, INDC(NDS)-0833, 2021, and for Bi arXiv:2503.19488). The gradients are calculated with harder PAW data than usual, which can change the gradients at elements other than Bi by about a tenth.", "Spin–orbit coupling is left out, which can move the gradients at and beside Bi and In. In our tests it moved some heavy elements' by next to nothing, and Bi's in Bi₂Se₃ by over half."], "caution": "Some of these results are doubtful; see the notes after them.", "values": {"sites": {"Bi": {"Vzz_1e21_V_per_m2": 91.6, "asymmetry": 0.0, "Vzz_axis": "along c (towards a neighbouring O)", "isotope": "209Bi", "quadrupole_coupling_size_MHz": 935, "highest_NQR_line_MHz": 156}, "In": {"Vzz_1e21_V_per_m2": 8.43, "asymmetry": 0.0, "isotope": "115In", "quadrupole_coupling_size_MHz": 157, "highest_NQR_line_MHz": 26.2}, "O": {"Vzz_1e21_V_per_m2": 0.51, "asymmetry": 0.0, "isotope": "17O", "quadrupole_coupling_size_MHz": 0.316, "highest_NQR_line_MHz": 0.095}}}, "structure": {"cell": {"a": 3.347, "c": 13.818}, "sites": [["Bi", "2c", "1/3", "2/3", 0.25], ["In", "2a", 0, 0, 0], ["O", "4f", "1/3", "2/3", 0.0779]], "relaxed_in": "r²SCAN", "starting_structure": "a calculated one from the Alexandria database"}, "ground_state": {"method": "r²SCAN", "program": "dft", "energy_above_hull_meV_per_atom": 67, "magnetic_order": "none"}, "notes_on_the_results": {"notes": ["By Löwdin's projections, Bi's p orbital along the axis of Vzz holds 0.54 electrons, and the two across it 1.00 each on average. These counts move charge from anions to cations, so they compare only between sites with like neighbours, and to about 0.03 electron. In our tests such counts followed large changes of a gradient, but not always those of about 10%.", "At In and O, a coarser mesh of k-points may change the gradient by up to a quarter, or by 0.04 × 10²¹ V/m² where it is small.", "The remaining notes are on the crystal's structure and ground state.", "Spin–orbit coupling takes the ground state's density of states at the Fermi level from 0.13 to 0.16 per eV per atom."]}, "run_times": {"this_property": ["r²SCAN single point with electric field gradients (8 atoms, 3,456 k-points, 800 eV cutoff): 13 s on 16 vCPUs (AMD EPYC).", "r²SCAN single point with electric field gradients (8 atoms, 1,805 k-points, 800 eV cutoff): 20 s on 4 vCPUs (AMD EPYC).", "r²SCAN single point (8 atoms, 900 k-points): 20 s on 4 vCPUs (Intel Xeon).", "Together these used 6.1 vCPU-minutes."]}}